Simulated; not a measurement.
{"formula": "RhSi3P3", "space_group": "P1", "property": "band gap", "method": {"name": "HSE06, without phonons or spin–orbit coupling, but for the values that name the coupling", "program": "dft", "known_error": "In our tests on 13 compounds of Ru, Rh or Os without moments, to which it gave under 2.3 eV, HSE06's gap was always wider than the measured one, by 0.35 eV on average."}, "notes": ["HSE06's band edges were sought on its k-mesh, at points where the ground state's bands lie at or near their edges, and where its own levels pointed to a narrower gap. So a place that symmetry doesn't fix is usually taken from those bands, and is only rough.", "Coordinates of k are in the reciprocal axes of the conventional cell."], "caution": "The crystal's structure or ground state is in some doubt; see the notes after the results.", "values": {"band_gap_eV": 1.29, "gap_type": "indirect", "valence_top_at": "near k = (0.1, 0.46, −0.56)", "conduction_bottom_at": "near k = (0.14, 0.07, 0.38)", "least_direct_gap_eV": 1.5, "least_direct_gap_at": "zone-boundary point k = (0, 0.5, −0.5)", "band_gap_with_spin_orbit_eV": 1.28}, "structure": {"cell": {"a": 4.895, "b": 4.915, "c": 5.513, "alpha": 108.88, "beta": 108.25, "gamma": 94.96}, "sites": [["Rh", "1a", 0, 0, 0], ["Si", "1a", 0.4031, 0.4073, 0.134], ["Si", "1a", 0.5843, 0.5987, 0.8643], ["Si", "1a", 0.7112, 0.1564, 0.6594], ["P", "1a", 0.1497, 0.7062, 0.6484], ["P", "1a", 0.2917, 0.8369, 0.3525], ["P", "1a", 0.8386, 0.2897, 0.3452]], "relaxed_in": "r²SCAN", "starting_structure": "a calculated one from the Alexandria database"}, "ground_state": {"method": "r²SCAN", "program": "dft", "energy_above_hull_meV_per_atom": 115, "band_gap_eV": 0.91, "magnetic_order": "none"}, "notes_on_the_results": {"notes": ["The gap with spin–orbit coupling is HSE06's, less the 0.01 eV that the coupling takes from the gap in r²SCAN on this structure.", "The remaining notes are on the crystal's structure and ground state.", "The crystal lies 115 meV per atom above another structure of this formula, one from our own calculations in space group Cm."]}, "run_times": {"this_property": ["HSE06 single point with band energies (7 atoms, 160 k-points, bands at 10 k-points): 23 s on 16 vCPUs (AMD EPYC).", "r²SCAN+SOC single point with band energies (7 atoms, 150 k-points, with a search for the band edges over many further k-points): 18 s on 16 vCPUs (AMD EPYC).", "Together these used 11 vCPU-minutes.", "Of these, the runs added for a study of the band edges with spin–orbit coupling (methods run: r²SCAN+SOC) used 4.8 vCPU-minutes.", "A calculation may also rest on runs that weren't added for it."]}}